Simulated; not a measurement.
{"formula": "YInV2O8", "space_group": "I-4m2", "property": "dielectric response", "method": {"name": "r²SCAN perturbation theory, at 0 K", "program": "dft", "known_error": "In our tests against measurements, in r²SCAN, electronic permittivities under 5, in transition metals' compounds, were typically 10% off (4 crystals), and static ones under 20 were 4% off (85, mostly measured at room temperature)."}, "notes": ["The indices and the reflectance, at normal incidence, hold well below the gap and above the vibrations, and the polarisability is by Clausius and Mossotti's relation. A single permittivity is a mean over directions, and the single index and the reflectance follow from the mean electronic permittivity. The principal indices are listed lowest first, and the birefringence is their spread.", "Tensors have x along a and y in the plane of a and b, and a Born tensor is that of the atom at its site's listed position, with a row for each direction of the field. An element's sites are numbered in the structure's order.", "The listed frequencies are harmonic, at Γ and transverse, with each degenerate set given once. Stability away from Γ wasn't calculated.", "The remaining notes are on the crystal's structure and ground state.", "In our tests on thirteen oxides of pentavalent V, the gap in r²SCAN was from 13% narrower than the measured one to 30% wider, and more often wider."], "caution": "Some of these results are doubtful; see the notes after them.", "values": {"static_permittivity": 14.1, "electronic_permittivity": 4.25, "ionic_permittivity": 9.83, "refractive_index": 2.06, "principal_refractive_indices": [2.005, 2.005, 2.167], "birefringence": 0.161, "reflectance_below_the_gap": 0.12, "electronic_polarisability_Å3_per_formula_unit": 19.0, "static_permittivity_tensor": [[9.91, 0, 0], [0, 9.91, 0], [0, 0, 22.4]], "electronic_permittivity_tensor": [[4.02, 0, 0], [0, 4.02, 0], [0, 0, 4.69]], "born_charges_e": [{"site": "Y", "mean": 4.37, "tensor": [[4.27, 0, 0], [0, 4.27, 0], [0, 0, 4.58]]}, {"site": "In", "mean": 4.34, "tensor": [[4.03, 0, 0], [0, 4.03, 0], [0, 0, 4.95]]}, {"site": "V1", "mean": 3.83, "tensor": [[3.47, 0, 0], [0, 3.47, 0], [0, 0, 4.56]]}, {"site": "V2", "mean": 4.06, "tensor": [[3.65, 0, 0], [0, 3.65, 0], [0, 0, 4.88]]}, {"site": "O1", "mean": -2.04, "tensor": [[-2.89, 0, -1.23], [0, -0.84, 0], [-1.21, 0, -2.38]]}, {"site": "O2", "mean": -2.11, "tensor": [[-3.14, 0, -1.39], [0, -0.83, 0], [-1.38, 0, -2.36]]}], "infrared_active_frequencies_cm-1": [58, 112, 135, 187, 198, 238, 269, 273, 314, 390, 425, 479, 768, 780, 838, 851], "permittivity_that_each_adds": [0.0, 2.52, 0.18, 1.46, 2.48, 1.1, 0.3, 0.05, 0.01, 0.01, 0.01, 0.0, 0.29, 1.08, 0.3, 0.02], "other_optical_frequencies_cm-1": [88, 192, 259, 352, 358, 440, 876, 936], "highest_polar_longitudinal_frequency_cm-1": 967}, "structure": {"cell": {"a": 6.983, "c": 6.282}, "sites": [["Y", "2a", 0, 0, 0], ["In", "2c", 0, 0.5, 0.25], ["V", "2b", 0, 0, 0.5], ["V", "2d", 0, 0.5, 0.75], ["O", "8i", 0.1905, 0, 0.6718], ["O", "8i", 0.3134, 0, 0.0758]], "relaxed_in": "r²SCAN", "starting_structure": "a calculated one from the Alexandria database"}, "ground_state": {"method": "r²SCAN", "program": "dft", "energy_above_hull_meV_per_atom": 46, "magnetic_order": "none"}, "notes_on_the_results": {"notes": ["The k-mesh may be coarse for the vibrations. It wasn't refined further, since a small error in their forces would change the static permittivity by under 4%.", "Of the 9.83 that the ions add to the mean permittivity, 2.52 comes from the vibration at 112 cm⁻¹ (kinetic energy 69% In and 16% Y), 2.48 from that at 199 cm⁻¹ (45% Y, 39% O and 14% V) and 1.46 from that at 187 cm⁻¹ (43% O, 30% In and 25% V). The polar vibrations' mean frequency, weighted by what each adds and taken over inverse squares, is 169 cm⁻¹.", "The lowest optical vibration's kinetic energy is 66% O, 15% In and 14% Y, and the highest one's 100% O.", "In this method a strain lowers the structure's energy, so it is mechanically unstable, and these values are for it undistorted."]}, "run_times": {"this_property": ["r²SCAN DFPT Γ-point phonons, permittivity and Born charges with their ground state (12 atoms, 4×4×4 k-mesh, further k-points of its own for the field's response): 32 s on 16 vCPUs (Intel Xeon)."]}}